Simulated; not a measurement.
{"fragment": "CN", "formula": "CN", "face": "RuAl(100)", "about": "Part of a network of reactions for the thermal atomic layer deposition of RuAl on itself. The slab was cut from the crystal at rev-vdW-DF2's lattice (a = 2.993 Å), and is 8.8 Å thick, with its lowest 57% of atoms held and Al outermost. In rev-vdW-DF2 it had the lowest surface energy of 8 endings of 5 low-index faces that aren't polar, each in its smallest cell, at chemical potentials midway between those of the film's equilibria with its two neighbouring solids. In rev-vdW-DF2's tests of this slab with Cl, CO and an adatom, a finer k-mesh than the energies' moved an energy of adsorption by up to 0.02 eV (0.9%), a wider cell (where the site was the same) by 0.02 eV (0.9%), and more held layers by 0.02 eV (1.2%), where the percentages are of those energies' mean size.", "method": "Plane-wave PAW DFT. rev-vdW-DF2 made the structures and vibrations, from starts that learned potentials proposed, and r²SCAN+rVV10, optB88-vdW and RPBE are single points on those structures. optB88-vdW is close kin to rev-vdW-DF2, so their agreement shows little, and RPBE has no dispersion, so it binds large fragments too weakly. A star marks what is adsorbed. Each fragment is alone in its cell on a clean face, where a film that grows is crowded and rough. Energies are electronic, with no zero-point energy unless they say so. The slab is Al48Ru36, with its lowest 48 atoms held, in a cell of 1.07 nm² by 25 Å, with a dipole correction. Its k-mesh is 2×2 shifted for structures and 3×3 for energies, which are extrapolated from a Gaussian smearing of 0.2 eV. Each energy had a search for lower electronic states. rev-vdW-DF2's also tested for a magnet, and the other methods have spin only where it found one. Free molecules and solids were relaxed in rev-vdW-DF2 too, in cells and meshes of their own, and each method has one cutoff for them and the slab. Atoms count as bonded within 1.22 times the sum of their covalent radii plus 0.1 Å, and hollows of different stacking aren't told apart. Wavenumbers are with the slab held still, so by the reduced mass the stretch of a bond to one of its atoms is too low, by up to about half where that atom is much the lighter.", "search": "The learned potential PET-MAD relaxed 40 starts, which were made by docking it at random sites. It then tried 16 changes to the lowest. Another learned potential relaxed 48 more starts. DFT relaxed 5 of the proposed structures.", "known_errors": ["Against 9 binding energies of H, O and small molecules on Ru, Rh and Ir, derived from measurements, the mean absolute error was 0.33 eV (29% of the mean size) in rev-vdW-DF2, 0.49 (43%) in r²SCAN+rVV10, 0.33 (29%) in optB88-vdW and 0.29 (25%) in RPBE. In rev-vdW-DF2, all of them were too strong. RPBE's error is mostly that of NH₃ and two alkanes, which it binds too weakly or not at all. In rev-vdW-DF2, 7 differences between them of over 0.2 eV (0.61 on average) were 25% off, and 100% had the right sign. So rev-vdW-DF2 missed our pass mark (0.2 eV and 25%, with differences under 50% off and 85% right in sign). Trends between faces are barely tested. No measured case had a halogen, a precursor or a large ligand, or was on Mo or a compound.", "A random 75 early fragments were searched again, about three times as hard and from another seed. In rev-vdW-DF2 that found a state over 0.1 eV lower (3% of a mean formation energy) in 6 of them, by at most 0.8 eV. The larger ones among them had had about 50 to 65 starts on PET-MAD, where later ones have 112."], "formation_energy_eV": {"reaction": "CH4(g) + NH3(g) → CN* + 3.5 H2(g)", "rev-vdW-DF2": 2.04, "r²SCAN+rVV10": 2.45, "optB88-vdW": 1.82, "RPBE": 2.21, "range": "0.63 eV, 30% of their mean size (0.63 eV without RPBE)", "signs": "agree"}, "in_rev-vdW-DF2": {"bonded": "C to 1 Al", "bonds_to_the_slab_Å": {"C1–Al(s)": [1.98]}, "own_bonds_Å": {"C1–N2": 1.17}, "bader_charge_e": -0.94, "bader_charges_e": {"C1": 0.28, "N2": -1.22}, "work_function_eV": {"clean": 3.36, "with_it": 4.72}, "largest_move_of_a_slab_atom_Å": 0.22, "poses_and_their_eV_above_it_on_the_structures_mesh": [["C to 2 Al; N to 1 Al", 0.0], ["C to 1 Al", 0.0], ["C to 2 Al and 1 Ru; N to 2 Al and 1 Ru", 0.04], ["N to 1 Al", 0.08]], "structure_Å": "C1 0.00 0.00 2.21; N2 0.00 0.00 3.38; Al(s) 0.00 0.00 0.22"}, "run_times": ["a search for a fragment's poses with the learned potential PET-MAD (86 atoms): 125 s on 16 vCPUs (AMD EPYC).", "relaxations with a learned potential, and not DFT (86 atoms): 3 s on one shared H100.", "rev-vdW-DF2 relaxation of a slab, 6 runs (84 to 86 atoms): 28 to 87 s each on 16 vCPUs (AMD EPYC).", "rev-vdW-DF2 single point on a slab, with a search for lower electronic states, 4 runs (84 to 86 atoms): 19 to 305 s each on 16 vCPUs (AMD EPYC).", "r²SCAN+rVV10 single point on a slab, with a search for lower electronic states, 2 runs (84 to 86 atoms): 89 to 157 s each on 16 vCPUs (AMD EPYC).", "optB88-vdW single point on a slab, with a search for lower electronic states, 2 runs (84 to 86 atoms): 42 to 60 s each on 16 vCPUs (AMD EPYC).", "RPBE single point on a slab, with a search for lower electronic states, 2 runs (84 to 86 atoms): 21 to 41 s each on 16 vCPUs (AMD EPYC).", "rev-vdW-DF2 force constants of an adsorbate by finite differences in the DFT code (86 atoms): 202 s on 16 vCPUs (AMD EPYC)."]}